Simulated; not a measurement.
{"material": "amorphous As₇S₆₉Se₂₄", "family": "selector and phase-change alloys", "design": {"base": "S", "second": "Se", "second_percent": 24, "third": "As", "third_percent": 7, "fourth": null, "fourth_percent": 0}, "nominal_atomic_percent": {"As": 7.0, "S": 69.0, "Se": 24.0}, "method": "One cell of this glass, which learned potentials quenched from the melt and DFT then relaxed. One cell's values scatter about the glass's. The melts were cooled under a load, which was chosen to bring six trial glasses near their measured densities. So fast a quench leaves more disorder than a real glass has, and the composition may really crystallise or unmix. VASP then calculated the cells in r²SCAN+rVV10 at one k-point, without spin. A learned potential proposes how the ions follow a strain or a field, and directions in which it slides are pinned. That can leave one cell's modulus a fifth too high. The moduli are Voigt's averages, an upper bound. Neighbours are counted within 0.4 Å of the sum of their covalent radii but not across four-membered rings, and their means are over the atoms. The mean bond length averages each kind of bond's median. The formation energy is from the elements' crystals and molecules, with no correction. The electrons' responses are plain r²SCAN's. The spectrum is of independent electrons on a finer mesh, with the empty bands raised by HSE06's shift. Tauc's line is fitted where α is 100,000 to 400,000 per cm. The index is at 1550 nm, from that spectrum alone. The index leaves out the defects' absorption, below the Tauc gap or under 0.25 eV in r²SCAN. A nearly gapless cell's index can be a fifth from the others'.", "check_against_measurements": {"summary": "Against measurements on chalcogenide films and glasses, this method's mean error, and its root-mean-square error in a change, were: density 3% low and 4% (32 cases, and 1 with no value); Young's modulus 14% low and 20% (32 cases); index 7% high and 11% (18 cases); dielectric constant κ 4% high and 24% (8 cases, and 2 with no value); Tauc gap 22% low and 29% (27 cases). Over amorphous materials of all sorts, they were 1% high and 2% for 50 bond lengths, and 1% high and 13% for 53 coordination numbers. Between like materials the Tauc gap did no better than predicting no change. There were too few cases to judge dielectric constant κ. No formation energy or thermal conductivity was compared.", "properties": {"density": {"bar": "met", "least_change_taken_as_resolved": "10%"}, "Young's modulus": {"bar": "missed, with an error in a change of 20%, against a bar of 13% and 44% for predicting no change", "least_change_taken_as_resolved": "22%"}, "refractive index": {"bar": "missed, with an error in a change of 11%, against a bar of 3.5% and 22% for predicting no change", "least_change_taken_as_resolved": "13%"}, "mean bond length": {"bar": "missed, with an error in a change of 2.7% among films, against a bar of 2% and 22% for predicting no change", "least_change_taken_as_resolved": "4%"}, "mean coordination number": {"bar": "missed, with an error in a change of 13% (15% among films), against a bar of 10% and 69% for predicting no change", "least_change_taken_as_resolved": "17%"}}, "failed": {"Tauc gap, between like materials": "an error in a change of 29%, against a bar of 9% and 24% for predicting no change"}}, "atoms_in_the_cell": {"As": 6, "S": 68, "Se": 24}, "density_g_per_cm3": 2.733, "youngs_modulus_gpa": 12.108, "mean_coordination": 2.041, "mean_bond_length_angstrom": 2.174, "formation_energy_ev_per_atom": 0.095, "bulk_modulus_gpa": 10.175, "shear_modulus_gpa": 4.651, "failures": [], "structure_from_the_learned_potential": {"cubic_cell_side_angstrom": 14.062, "positions_angstrom": {"As": [[5.51, 7.031, 10.85], [10.059, 4.082, 11.384], [6.204, 7.095, 6.745], [1.358, 0.053, 4.03], [2.37, 4.377, 3.77], [1.447, 10.916, 11.133]], "S": [[5.461, 7.38, 0.028], [2.497, 7.505, 12.699], [2.34, 9.524, 7.794], [0.549, 12.241, 12.754], [8.242, 2.918, 12.035], [9.889, 12.568, 1.549], [3.436, 13.589, 3.17], [3.141, 7.664, 10.764], [1.317, 9.231, 4.181], [8.981, 11.666, 5.807], [0.155, 2.571, 14.043], [9.556, 1.752, 8.736], [10.314, 10.924, 2.67], [4.254, 4.673, 4.949], [8.083, 8.302, 7.239], [3.443, 12.267, 5.936], [3.613, 12.134, 13.611], [5.466, 5.951, 3.751], [11.928, 8.771, 4.515], [1.469, 12.376, 9.4], [6.8, 11.11, 11.595], [13.036, 13.804, 1.701], [5.141, 5.882, 12.796], [9.891, 3.742, 3.835], [9.128, 8.705, 13.926], [13.381, 10.057, 10.903], [6.592, 2.962, 2.562], [6.596, 2.2, 6.729], [8.753, 7.877, 1.629], [12.204, 2.479, 13.795], [6.304, 0.491, 5.643], [11.089, 6.948, 4.792], [3.856, 11.751, 3.99], [5.755, 10.516, 6.962], [10.092, 3.674, 9.09], [5.819, 9.394, 5.316], [4.981, 5.414, 9.351], [6.635, 5.251, 8.188], [9.393, 7.272, 10.354], [3.988, 0.684, 8.846], [7.902, 0.402, 4.347], [8.085, 10.769, 10.035], [10.111, 3.258, 5.654], [0.907, 2.059, 6.864], [1.796, 7.704, 7.074], [12.174, 6.007, 6.308], [2.625, 6.086, 2.227], [13.967, 12.607, 3.07], [12.002, 3.687, 2.955], [11.079, 7.762, 13.404], [2.7, 2.237, 6.024], [3.668, 8.646, 13.85], [2.318, 7.685, 5.073], [13.055, 3.24, 4.557], [13.355, 5.356, 9.587], [8.093, 6.028, 11.231], [13.351, 8.609, 9.508], [13.436, 6.905, 10.812], [11.37, 6.484, 0.829], [10.278, 10.602, 6.963], [10.677, 12.894, 10.676], [12.389, 13.18, 9.644], [1.758, 11.562, 0.205], [7.116, 6.075, 4.913], [7.116, 14.054, 13.175], [1.431, 12.642, 5.767], [6.309, 13.121, 11.532], [13.734, 5.091, 5.408]], "Se": [[9.557, 6.975, 8.143], [4.479, 9.486, 8.495], [13.606, 8.554, 3.047], [9.046, 0.902, 12.663], [2.948, 2.573, 2.239], [0.966, 4.523, 13.404], [0.675, 5.897, 1.26], [12.051, 13.546, 7.48], [11.01, 0.182, 2.48], [11.773, 2.245, 11.627], [10.136, 10.702, 10.839], [4.506, 1.845, 10.688], [7.356, 1.539, 8.726], [2.708, 1.33, 12.082], [10.003, 4.738, 0.596], [7.125, 0.784, 2.337], [0.988, 2.411, 9.062], [3.713, 12.641, 9.294], [3.649, 0.254, 13.945], [1.447, 4.679, 9.273], [4.931, 3.286, 1.203], [12.287, 11.428, 6.534], [8.551, 10.497, 3.981], [7.965, 5.826, 1.366]]}}, "structure_relaxed_by_dft": {"cubic_cell_side_angstrom": 14.008, "positions_angstrom": {"As": [[5.066, 6.52, 10.391], [9.777, 4.265, 11.472], [6.404, 6.957, 6.661], [1.458, 0.181, 3.938], [2.491, 4.496, 3.33], [1.248, 10.598, 10.766]], "S": [[5.316, 7.155, 13.393], [2.237, 7.216, 12.215], [2.385, 9.533, 7.471], [0.195, 11.661, 12.489], [8.031, 3.044, 12.181], [10.01, 12.373, 1.52], [3.651, 13.794, 3.375], [2.825, 7.181, 10.222], [1.48, 9.498, 3.808], [9.002, 11.655, 5.822], [13.99, 2.717, 0.327], [9.361, 1.791, 8.937], [10.388, 10.74, 2.68], [4.23, 4.916, 4.696], [8.194, 8.263, 7.181], [3.486, 12.7, 6.219], [3.269, 11.848, 13.523], [5.525, 6.198, 3.64], [12.136, 8.909, 4.661], [1.589, 12.29, 9.289], [6.743, 11.28, 11.354], [13.152, 13.705, 1.603], [4.835, 5.464, 12.425], [9.896, 3.746, 4.288], [9.09, 8.744, 13.742], [13.284, 9.887, 9.788], [6.89, 2.981, 2.349], [6.452, 2.115, 6.819], [8.449, 7.929, 1.425], [11.986, 2.545, 13.997], [6.384, 0.373, 5.766], [11.322, 7.07, 4.904], [4.12, 12.067, 4.373], [5.74, 10.525, 7.035], [9.875, 3.724, 9.131], [5.838, 9.489, 5.368], [4.947, 4.931, 8.781], [6.864, 5.191, 8.103], [9.363, 7.448, 10.411], [3.936, 0.778, 9.21], [7.983, 0.447, 4.457], [8.158, 11.172, 9.88], [10.065, 3.077, 6.07], [0.886, 1.841, 7.024], [1.963, 7.769, 6.559], [12.401, 6.043, 6.336], [2.743, 6.142, 1.802], [0.205, 12.582, 2.946], [11.845, 3.551, 3.23], [11.114, 7.785, 13.539], [2.611, 2.57, 6.599], [3.462, 8.389, 13.244], [2.562, 7.962, 4.598], [13.128, 3.227, 4.728], [13.329, 4.971, 9.505], [8.175, 6.058, 11.267], [13.64, 8.095, 8.981], [13.112, 6.652, 10.498], [11.205, 6.6, 1.118], [10.355, 10.719, 7.017], [10.889, 12.873, 11.118], [12.562, 13.105, 9.992], [1.46, 10.984, 13.952], [7.222, 6.009, 4.712], [7.205, 13.976, 13.337], [1.495, 12.884, 5.841], [6.224, 13.246, 11.682], [13.884, 5.085, 5.323]], "Se": [[9.696, 7.072, 8.241], [4.363, 9.446, 8.476], [13.579, 8.802, 2.949], [9.025, 1.072, 12.716], [3.23, 2.621, 1.974], [0.665, 4.588, 13.373], [0.638, 6.13, 1.141], [12.052, 13.687, 7.894], [11.127, 0.023, 2.451], [11.712, 2.321, 11.84], [10.093, 10.803, 10.882], [4.094, 1.954, 11.137], [7.141, 1.564, 8.856], [2.238, 1.179, 12.3], [9.954, 4.779, 0.711], [7.21, 0.742, 2.451], [0.444, 1.979, 9.287], [3.792, 12.662, 9.617], [3.097, 13.973, 0.108], [1.423, 3.979, 9.842], [5.255, 3.2, 0.93], [12.299, 11.723, 6.648], [8.644, 10.409, 4.021], [7.752, 5.848, 1.003]]}}, "run_times": ["melt and quench on a learned NEP in LAMMPS, and an anneal on PET-MAD-S 1.6, 6 runs (98 to 102 atoms): 838 to 1,431 s each on 4 vCPUs (AMD EPYC, Intel Xeon).", "r²SCAN+rVV10 relaxation in VASP, 6 runs (98 to 102 atoms): 552 to 5,567 s each on 16 vCPUs (AMD EPYC, Intel Xeon).", "r²SCAN response to a field in VASP, 3 runs (98 to 102 atoms): 1,099 to 1,894 s each on 16 vCPUs (AMD EPYC, Intel Xeon).", "r²SCAN+rVV10 force constants in VASP, 3 runs (98 to 102 atoms): 406 to 748 s each on 16 vCPUs (AMD EPYC, Intel Xeon).", "r²SCAN+rVV10 elastic constants in VASP, 5 runs (98 to 102 atoms): 676 to 1,121 s each on 16 vCPUs (AMD EPYC, Intel Xeon).", "HSE06 levels in VASP, 4 runs (98 to 102 atoms): 155 to 3,540 s each on 16 vCPUs (AMD EPYC, Intel Xeon).", "r²SCAN optical spectrum in VASP, 4 runs (98 to 102 atoms): 627 to 1,345 s each on 16 vCPUs (AMD EPYC).", "r²SCAN response to a field in VASP, with no result: 652 s on 16 vCPUs (Intel Xeon).", "r²SCAN+rVV10 elastic constants in VASP, with no result: 2,000 s on 16 vCPUs (Intel Xeon)."]}